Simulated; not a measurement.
{"formula": "C12H11ClN2O", "space_group": "P2_1", "property": "Bader charges", "method": {"name": "r²SCAN+rVV10, with Bader's analysis of the density", "program": "our DFT code", "known_error": "In our tests on over 100 crystals, our DFT code's and VASP's mean charges of an element differed by 0.01 e in the median, and by about 0.3 e at most, in perchlorates, where our DFT code's match a calculation with all the electrons."}, "notes": ["Sites are numbered by element in the order of the structure's list, and are given only where an element's atoms differ by 0.05 e or more.", "A Bader charge is not an oxidation state: in a salt it's usually smaller, and in an alloy it also counts how the atoms share the space.", "Our own script averages the atoms' charges, and gives any maximum of the density on a bond between two like atoms of a non-metal or metalloid to those atoms.", "The remaining notes are on the crystal's structure and ground state.", "In a crystal of molecules, the gap in r²SCAN+rVV10 was typically 35 to 45% narrower than by G₀W₀ in our tests."], "caution": "The crystal's structure or ground state is in some doubt; see the notes after the results.", "values": {"mean_charges_e": {"C": 0.16, "H": 0.11, "O": -1.26, "N": -0.78, "Cl": -0.25}, "charges_of_unlike_sites_e": {"C1": 0.6, "C2": -0.01, "C3": -0.03, "C4": 0.01, "C5": -0.02, "C6": 0.0, "C7": -0.03, "C8": -0.03, "C9": -0.03, "C10": 0.02, "C11": 1.39, "C12": 0.0, "H1": 0.06, "H2": 0.06, "H3": 0.05, "H4": 0.05, "H5": 0.09, "H6": 0.12, "H7": 0.03, "H8": 0.07, "H9": 0.06, "H10": 0.55, "H11": 0.07, "N1": -0.72, "N2": -0.85}, "mean_basin_volumes_Å3": {"C": 10.0, "H": 5.9, "O": 16.6, "N": 14.0, "Cl": 29.7}}, "structure": {"cell": {"a": 6.887, "b": 6.885, "c": 11.138, "beta": 97.41}, "sites": [["C", "2a", 0.0323, -0.001, 0.1711], ["C", "2a", 0.0094, 0.7007, 0.8521], ["C", "2a", 0.065, 0.3401, 0.3977], ["C", "2a", 0.1472, 0.3495, 0.1813], ["C", "2a", 0.1107, 0.373, 0.5212], ["C", "2a", 0.197, 0.3825, 0.3161], ["C", "2a", 0.2305, 0.9308, 0.2238], ["C", "2a", 0.1915, 0.7519, 0.9059], ["C", "2a", 0.2901, 0.4546, 0.5661], ["C", "2a", 0.3776, 0.4611, 0.3645], ["C", "2a", 0.3381, 0.6062, 0.9347], ["C", "2a", 0.424, 0.5, 0.4873], ["H", "2a", 0.0063, 0.3339, 0.5821], ["H", "2a", 0.0766, 0.7794, 0.6365], ["H", "2a", 0.1008, 0.4879, 0.138], ["H", "2a", 0.2277, 0.7751, 0.2394], ["H", "2a", 0.2801, 0.305, 0.1444], ["H", "2a", 0.2314, 0.9013, 0.9279], ["H", "2a", 0.279, 1.0036, 0.3094], ["H", "2a", 0.3377, 0.9632, 0.1621], ["H", "2a", 0.3275, 0.4807, 0.6623], ["H", "2a", 0.3739, 0.3101, 0.9367], ["H", "2a", 0.4351, 1.064, 0.4811], ["O", "2a", 0.4886, 0.1317, 0.0189], ["N", "2a", 0.1001, 0.3638, 0.8568], ["N", "2a", 0.2778, 0.4207, 0.9057], ["Cl", "2a", 0.4466, 1.0125, 0.7298]], "relaxed_in": "r²SCAN+rVV10", "starting_structure": "a measured one from the Crystallography Open Database"}, "ground_state": {"method": "r²SCAN+rVV10", "program": "our DFT code", "energy_above_hull_meV_per_atom": 252, "magnetic_order": "none"}, "notes_on_the_results": {"notes": ["The remaining notes are on the crystal's structure and ground state.", "The crystal's relaxation moved far from the starting structure.", "Its volume ends 8% smaller than in the measured structure from which it began. The calculation leaves out thermal and zero-point expansion."]}, "run_times": {"this_property": ["Our DFT code, r²SCAN+rVV10 single point with Bader charges (54 atoms, 90 k-points): 30 s on 16 vCPUs (AMD EPYC)."]}}